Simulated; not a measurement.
{"formula": "SrCrN3", "space_group": "Cmcm", "property": "magnetocrystalline anisotropy and orbital moments", "method": {"name": "r²SCAN with spin–orbit coupling, in the projected form, by second variation, summed by tetrahedra", "program": "dft", "known_error": "On 20 ferromagnetic metals in our tests, given their measured structures and orders, it had the measured easy direction for 16 and the anisotropy constant within a factor of two for 10, but another order can reverse its sign. r²SCAN has no unique form for spins that can tilt. On 60 random magnets with small cells, in the DFT code but with smearing, older PAW data and coarser k-meshes, the spin–orbit part in its multicollinear form, which we trust less, differed from the projected form's by a median of 21%, and had the other sign for 6. In the projected form, second variation came within 10% of self-consistent runs for 56 of the 58 of those that had both."}, "notes": ["The anisotropy is for 0 K, and includes the dipolar energy. We haven't tested the orbital moments against measurements.", "An element's sites are numbered as they come in the structure.", "The remaining notes are on the crystal's structure and ground state.", "r²SCAN can give a metal moments that are too large, or that the real one lacks, and can choose the wrong order."], "caution": "The crystal's structure or ground state is in some doubt; see the notes after the results.", "values": {"anisotropy_constant_MJ_per_m3": 0.014, "anisotropy_energy_meV_per_magnetic_atom": 0.0059, "easy_axis": "b", "hard_axis": "c", "direction_is_clear_of_the_k_point_error": true, "spin_magnetisation_T": 0.17, "orbital_moments_μB": {"spins along b": {"Cr": -0.008}, "spins along a": {"Cr": -0.013}}}, "structure": {"cell": {"a": 4.141, "b": 12.067, "c": 5.58}, "sites": [["Sr", "4c", 0, 0.3681, 0.25], ["Cr", "4c", 0, 0.0907, 0.25], ["N", "4a", 0, 0, 0], ["N", "8g", 0.1557, 0.6828, 0.25]], "relaxed_in": "r²SCAN", "starting_structure": "a calculated one from the Open Quantum Materials Database"}, "ground_state": {"method": "r²SCAN", "program": "dft", "energy_above_hull_meV_per_atom": 123, "magnetic_order": "ferromagnetic", "kind_of_order_is_decided_in_this_method": false}, "notes_on_the_results": {"notes": ["Spin–orbit coupling is added to the collinear state by second variation. In r²SCAN the spin moments within atomic spheres are Cr 1.12, N1 −0.16, N2 −0.09 μB.", "The easiest direction is b. Spins along a cost 0.0059 meV per magnetic atom more, and along c, the hardest, 0.1063. The barrier between the first two is K = 0.0135 MJ/m³, to within about 0.0035 from the k-points and how they are summed.", "In meV per magnetic atom, the energy along a less that along b is made of +0.0071 from spin–orbit coupling in second variation with smearing, −0.0003 from removing the smearing and −0.0009 from the dipolar fields between the atoms (without a sample's shape). Half the change in each element's spin–orbit energy is Sr +0.0001, Cr +0.0047, N +0.0021. That splits what two elements cause together equally between them, and would add up to the first part if second order were exact.", "Orbital moments are means over a site's atoms, projected on orthogonalised (Löwdin) atomic orbitals, in second variation, and positive where parallel to the atom's spin.", "The anisotropy field 2|K|/M would be 0.200 T and the hardness 0.77, but no field, magnetic hardness or energy product is given as a value where μ₀M is under 0.2 T.", "The dipolar part is summed over the spin density of the run without spin–orbit coupling. It leaves out each atom's field on itself, taking an atom to be all the points that lie nearest to it. With touching spheres as the atoms, it would be −0.0007 meV per magnetic atom, in place of −0.0009.", "In its projected form, r²SCAN sees the spin density only along the direction that is being tested, so a tilt of the spins away from that direction has no exchange field.", "The finest k-mesh has 2,592 points. The directions' energies are summed on it by tetrahedra, which have no smearing but converge more slowly with the k-mesh. The density, the spin and orbital moments and the elements' shares have a Gaussian smearing of 0.1 eV. The PAW data and the cutoff, of 561 eV, are the defaults of the DFT code.", "The remaining notes are on the crystal's structure and ground state.", "The magnetic order is undecided, since the lowest states are too close to rank with confidence.", "The ground state's bands, in r²SCAN, touch or overlap only slightly, and that functional can close a real gap."]}, "run_times": {"this_property": ["r²SCAN single point (10 atoms, 324 k-points, spin-polarised): 36 s on 4 vCPUs (Intel Xeon).", "NumPy and SciPy, dipolar sum over the spin density: 8 s on 4 vCPUs (Intel Xeon).", "r²SCAN single point with force-theorem magnetic anisotropy, continued from the converged state (10 atoms, 324 k-points, 2,592-point k-mesh for the non-self-consistent bands, spin-polarised): 7.3 min on 4 vCPUs (Intel Xeon).", "Together these used 32 vCPU-minutes."]}}